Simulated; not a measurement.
{"formula": "TlAlF4", "space_group": "I4/mcm", "property": "Seebeck coefficient against doping and temperature", "of": {"carriers": "electrons"}, "method": {"name": "Boltzmann equation at a constant relaxation time, on r²SCAN's bands with spin–orbit coupling", "program": "The DFT code and BoltzTraP2 26.3.1", "known_error": "In our only tests with gaps over 1 eV in r²SCAN, on three oxides and TiCoSb, whose gaps reach 2.2 eV, it fell short of all 14 measured coefficients, typically by a third."}, "notes": ["BoltzTraP2 interpolated the bands from 213 k-points that symmetry leaves distinct, and misses further points near the edges by about 1 meV.", "Each mass is that of one parabolic band with as many electrons and the same conductivity or Seebeck coefficient.", "While one sign of carrier conducts, the coefficient depends on how the relaxation time changes with energy, and not on its length. The second set of values has scattering in proportion to the density of states, which in doped crystals missed measurements by more, nearly always falling short, and sometimes had the wrong sign.", "The highest power factor is sought among the dopings of 10¹⁷ to 10²¹ per cm³ that give the coefficient the carriers' own sign, and leave the Fermi level within 0.5 eV of the gap.", "Doping only moves the Fermi level in the static crystal's bands, which is crude at 10²¹ per cm³. Phonon drag and polarons are left out, and whether the crystal can be so doped or so heated isn't calculated.", "The remaining notes are on the crystal's structure and ground state.", "Without spin–orbit coupling, the gap in r²SCAN of a halide of Tl or Pb is typically about 10% too narrow.", "With spin–orbit coupling a gap in r²SCAN is usually too narrow, so it needn't be nearer the real one than the gap without."], "caution": "Some of these results are doubtful; see the notes after them.", "values": {"net_doping_per_cm3": [1e+18, 1e+19, 1e+20, 1e+21], "seebeck_coefficient_microvolt_per_K": {"300 K": [-547, -350, -167, -54], "600 K": [-646, -448, -256, -98], "900 K": [-702, -504, -309, -133]}, "seebeck_coefficient_with_scattering_by_density_of_states_microvolt_per_K": {"300 K": [-488, -293, -117, -39], "600 K": [-584, -386, -197, -69], "900 K": [-644, -446, -253, -95]}, "seebeck_coefficient_by_axis_microvolt_per_K": {"a": {"300 K": [-548, -352, -169, -55], "600 K": [-649, -451, -259, -99], "900 K": [-704, -506, -311, -133]}, "c": {"300 K": [-522, -325, -138, -7], "600 K": [-597, -399, -205, -68], "900 K": [-656, -458, -265, -125]}}, "conductivity_over_relaxation_time_1e18_per_ohm_m_s": {"300 K": [0.046, 0.46, 4.5, 39], "600 K": [0.043, 0.43, 4.2, 39], "900 K": [0.041, 0.41, 4.0, 38]}, "conductivity_over_relaxation_time_by_axis_1e18_per_ohm_m_s": {"a": {"300 K": [0.064, 0.64, 6.3, 58], "600 K": [0.061, 0.61, 6.1, 57], "900 K": [0.059, 0.59, 5.8, 55]}, "c": {"300 K": [0.0092, 0.091, 0.82, 2.9], "600 K": [0.0065, 0.064, 0.59, 2.9], "900 K": [0.0049, 0.048, 0.46, 3.0]}}, "fermi_level_above_the_conduction_band_bottom_eV": {"300 K": [-0.1, -0.04, 0.04, 0.21], "600 K": [-0.25, -0.13, 0.0, 0.2], "900 K": [-0.44, -0.26, -0.07, 0.18]}, "conductivity_mass_in_electron_masses": {"300 K": [0.62, 0.62, 0.63, 0.72], "600 K": [0.65, 0.66, 0.66, 0.73], "900 K": [0.69, 0.69, 0.7, 0.75]}, "seebeck_mass_in_electron_masses": {"300 K": [1.5, 1.5, 1.5, 1.8], "600 K": [1.6, 1.6, 1.7, 1.8], "900 K": [1.7, 1.7, 1.7, 1.7]}, "highest_power_factor_over_relaxation_time_1e10_W_per_m_K2_s": {"300 K": 13, "600 K": 40, "900 K": 67}, "doping_at_that_power_factor_per_cm3": {"300 K": 2e+20, "600 K": 6e+20, "900 K": 8e+20}, "seebeck_coefficient_at_that_power_factor_microvolt_per_K": {"300 K": -112, "600 K": -130, "900 K": -146}, "gap_of_these_bands_eV": 4.45}, "structure": {"cell": {"a": 5.094, "c": 12.707}, "sites": [["Tl", "4b", 0, 0.5, 0.25], ["Al", "4c", 0, 0, 0], ["F", "8f", 0, 0, 0.1394], ["F", "8h", 0.2052, 0.7052, 0]], "relaxed_in": "r²SCAN", "starting_structure": "a calculated one from the Materials Project"}, "ground_state": {"method": "r²SCAN", "program": "dft", "energy_above_hull_meV_per_atom": 0, "magnetic_order": "none"}, "notes_on_the_results": {"notes": ["The bands have a gap of 4.45 eV, against a gap of 4.71 eV without spin–orbit coupling.", "Within 0.3 eV of their bottom, the conduction bands have minima at the zone-boundary point k = (0.5, 0.5, 0) (2 valleys) and at the zone-boundary point k = (0, 0, 1) (one valley, 0.26 eV higher). Here k is in the reciprocal axes of the conventional cell. Valleys with a barrier of under 15 meV between them count as one.", "The values without an axis are for grains of all orientations side by side. It can conduct under 5% as well along c as it does at best, so the coefficient there is of little use."]}, "run_times": {"this_property": ["r²SCAN+SOC single point with band energies, 3 runs (12 atoms, 75 k-points): from 6 s (bands at 30 k-points) to 11 s (bands at 102 k-points) on 16 vCPUs (AMD EPYC), summing to 26 s.", "BoltzTraP2, band interpolation and Boltzmann transport (12 atoms, 4 bands, 213 irreducible k-points): 4 s on 4 vCPUs (Intel Xeon).", "BoltzTraP2, band interpolation and search for valleys (12 atoms, 4 bands, 213 irreducible k-points): 2 s on 4 vCPUs (Intel Xeon).", "Together these used 7.3 vCPU-minutes."]}}